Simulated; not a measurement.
{"material": "amorphous SiO₂/largely crystalline HfO₂ with an oxide layer of 50% Dy and 50% Gd", "family": "dipole layers between amorphous silica and largely crystalline hafnia", "design": {"dopant": "Dy", "codopant": "Gd", "share": 50}, "added_cations_1e14_per_cm2": {"Dy": 3.63, "Gd": 3.63}, "method": "Learned potentials made this structure. NEP89 quenched the two films, and PET-MAD relaxed them, and then, with every mass set to 25 u, melted the middle of the stack at 5000 K, held it at 3200 K for 4.5 ps, cooled it to 1400 K in 9 ps and then to 100 K, and relaxed it. r²SCAN in VASP at 420 eV (PAW, Γ point, dipole correction) then relaxed it for up to 12 steps, towards 0.12 eV/Å. Atoms tagged 0 stayed where the potentials put them, and those tagged 2 moved as one body. A threshold shift is the vacuum step of a blank, which is the same stack with a layer of HfO₂, less this stack's. The learned potential is poor for open 4f shells, so it melted Y in place of Dy, and only the DFT relaxation tells the two apart. There Dy is trivalent, with its 4f electrons held in the core, so their levels are left out of the gap. The learned potential is poor for open 4f shells, so it melted Y in place of Gd, and only the DFT relaxation tells the two apart. There Gd is trivalent, with its 4f electrons held in the core, so their levels are left out of the gap. Our DFT code has no PAW file of Eu, Gd or Yb with 4f in the core, so VASP calculated these cells. The undoped ones are our DFT code's.", "check_against_measurements": "This method missed its check: for six elements, differences between mean shifts were 0.32 V off, where 0.25 was allowed and predicting no change gives 0.44. That supports a large change's direction, and not its size. The other quantities are unchecked. Measured with Dy alone, in other stacks: about −0.25 V from a 1 nm cap, of which an unknown share reached the interface (Van Elshocht et al., Journal of Vacuum Science and Technology B 27, 209, 2009). Measured with Gd alone, in other stacks: about −0.35 V from a cap of unknown dose, though +0.11 V without the gate's silicon overlayer (Caraveo-Frescas et al., Applied Physics Letters, 2012).", "limits": "There is no silicon channel, gate metal or fixed charge, and the layer was put at the interface by hand. The potentials have no explicit long-range electrostatics. PET-MAD's energies favour large dipoles more than r²SCAN's do, so it probably exaggerates differences between layers. The slab's free faces can set its gap. The melt's height is fixed by an assumed volume for each oxide, which the added thickness mostly repeats.", "note": "This is one small glass. Its step scatters from glass to glass by 0.6 to 1.2 V, depending on the layer, so only the mean of many is a prediction. A state's shares are of its weight inside VASP's PAW spheres, and another division would give other shares.", "caution": "Some of these results are doubtful; see the notes after them.", "zero_of_the_shifts": "The blank only adds HfO₂ to HfO₂, which should shift nothing, yet its vacuum step lies 0.26 ± 0.05 V from that of the stack with no layer, for an unknown cause. So the zero of these shifts is unsure by about that much, and those from the blank were mostly more negative than the measured ones.", "threshold_shift_of_all_cells_V": {"mean": -0.397, "standard_error": 0.07, "cells": 128, "mean_from_the_stack_with_no_layer": -0.133}, "r2SCAN": {"vacuum_step_hafnia_less_silica_eV": -1.982, "slab_gap_eV": 3.818, "highest_filled_state_shares": {"O": 0.92, "Si": 0.01, "Hf": 0.0, "Dy": 0.04, "Gd": 0.04}, "lowest_empty_state_shares": {"O": 0.14, "Si": 0.0, "Hf": 0.86, "Dy": 0.0, "Gd": 0.0}, "threshold_shift_V": 0.955, "largest_force_left_eV_per_angstrom": 0.129, "dopants": {"Dy": {"effective_coordination_number": 4.84, "oxygen_bond_angstrom": 2.219, "share_of_its_oxygens_on_Si": 0.28, "share_of_its_oxygens_on_Hf": 0.72}, "Gd": {"effective_coordination_number": 5.16, "oxygen_bond_angstrom": 2.283, "share_of_its_oxygens_on_Si": 0.24, "share_of_its_oxygens_on_Hf": 0.67}}, "Si_O_Si_bridges": 44, "oxygens_on_one_Si": 8, "O_O_bonds": 0}, "structure_from_the_learned_potentials": {"cell_angstrom": [10.5, 10.5, 29.0], "elements": "O Si O Si O O O O O O Si O Si O O O O Si O Si O O O Si O O Si O O O O Si Si Si O O Si O Si O O O O O O O Si Si Si O Si O Si Si O Si O O O O Si O Si Si O O O O O O Si O O Hf O O O O O O O Hf O O Hf O O Hf Hf Hf Hf O O O O O Hf O O O O O Hf O Hf Hf Hf O Hf O Hf Hf O O O Hf O Hf Hf O O O O Hf O O O O O O Hf O O Hf O O Hf O O Hf Hf O O O O Dy O Gd O Gd O O O O Dy Gd O Dy Gd Dy O O O O", "tags": "10001100010110110101101110011001111100011100111000100111100001000000010011211212221112221112221121211221212112211211211221221222211222112112221111111111111111111111", "positions_angstrom": [[1.516, 3.547, 9.944], [8.499, 0.38, 6.417], [6.005, 5.307, 8.009], [9.253, 5.872, 6.952], [3.304, 3.372, 11.84], [6.763, 3.64, 10.031], [2.183, 1.842, 8.198], [8.112, 10.235, 7.86], [0.698, 2.908, 6.278], [6.208, 9.071, 9.372], [9.8, 2.844, 7.125], [9.243, 5.18, 10.644], [1.045, 2.114, 9.294], [5.594, 0.103, 7.391], [1.67, 3.112, 14.437], [5.517, 1.896, 11.707], [1.512, 9.627, 7.867], [6.232, 8.006, 10.602], [10.091, 1.973, 8.461], [8.957, 6.682, 9.904], [4.219, 4.054, 9.51], [7.318, 10.379, 5.405], [6.922, 1.052, 9.712], [2.936, 4.212, 10.486], [6.342, 8.739, 12.014], [7.854, 5.862, 6.12], [1.434, 7.113, 6.103], [0.916, 9.531, 12.244], [2.709, 8.269, 9.847], [1.994, 0.681, 5.838], [9.397, 4.352, 7.491], [10.354, 8.208, 12.129], [1.403, 0.574, 11.946], [0.231, 2.684, 13.87], [0.573, 6.958, 12.787], [4.924, 7.057, 10.49], [5.011, 2.874, 6.202], [5.503, 6.865, 5.902], [4.252, 7.87, 5.91], [7.442, 6.976, 10.297], [3.33, 7.873, 12.429], [1.126, 0.962, 10.421], [9.069, 6.907, 8.216], [4.816, 9.271, 5.194], [9.89, 7.845, 10.604], [2.684, 5.768, 10.809], [4.102, 2.142, 12.526], [2.5, 8.381, 8.258], [2.096, 2.129, 6.594], [8.59, 2.023, 6.395], [3.385, 7.247, 10.967], [5.71, 4.23, 5.621], [5.738, 3.947, 8.886], [8.766, 4.25, 11.94], [2.99, 0.818, 12.423], [6.852, 2.214, 10.823], [8.185, 2.696, 11.685], [1.685, 7.072, 7.722], [0.053, 6.23, 5.984], [9.991, 10.393, 6.111], [1.025, 9.971, 6.336], [4.551, 2.508, 14.019], [6.66, 10.376, 8.573], [6.28, 5.552, 6.408], [3.852, 8.416, 7.377], [5.303, 1.534, 5.32], [3.381, 3.003, 6.168], [5.571, 2.79, 7.747], [1.128, 8.597, 5.508], [9.134, 8.602, 13.198], [5.718, 0.02, 5.768], [2.946, 6.941, 5.417], [8.926, 3.085, 17.976], [1.378, 7.149, 16.856], [6.461, 9.169, 21.986], [6.908, 2.892, 15.785], [2.469, 3.762, 19.237], [6.458, 3.922, 21.987], [2.021, 7.479, 18.892], [8.211, 3.596, 23.798], [8.211, 8.848, 23.799], [4.709, 5.037, 22.281], [2.913, 0.013, 18.009], [0.365, 1.423, 12.854], [10.108, 10.5, 19.257], [9.959, 9.17, 21.983], [1.217, 1.154, 23.746], [8.209, 10.285, 22.273], [0.436, 3.719, 18.806], [2.69, 4.157, 15.857], [8.3, 1.575, 16.476], [9.963, 1.196, 21.792], [4.711, 1.154, 23.745], [2.957, 3.923, 21.988], [5.242, 2.362, 19.463], [9.89, 0.378, 17.256], [4.711, 10.284, 22.274], [8.277, 0.198, 20.085], [1.208, 3.594, 23.806], [4.966, 10.059, 14.71], [3.026, 5.626, 17.476], [6.46, 6.446, 21.796], [2.959, 7.7, 23.378], [0.919, 5.35, 20.158], [2.959, 2.447, 23.373], [4.744, 6.752, 16.635], [9.96, 2.45, 23.374], [9.99, 5.812, 18.027], [3.098, 9.126, 19.327], [1.205, 8.847, 23.8], [1.21, 5.035, 22.28], [9.634, 6.955, 19.737], [4.47, 5.098, 15.466], [2.962, 1.2, 21.786], [6.737, 0.81, 17.597], [2.929, 5.686, 19.515], [4.706, 3.594, 23.802], [8.201, 4.896, 17.643], [6.315, 6.619, 19.661], [9.963, 3.919, 21.987], [8.203, 1.157, 23.743], [1.034, 3.564, 17.006], [1.216, 6.407, 23.75], [1.208, 10.286, 22.272], [10.44, 7.941, 15.753], [2.964, 6.45, 21.793], [2.958, 9.175, 21.991], [9.959, 6.446, 21.796], [8.212, 6.406, 23.751], [10.044, 3.946, 13.034], [6.352, 0.834, 19.563], [6.458, 1.197, 21.787], [4.711, 8.844, 23.799], [6.461, 7.698, 23.378], [8.123, 5.315, 19.868], [7.845, 7.845, 19.732], [9.96, 7.702, 23.375], [6.075, 7.19, 15.22], [4.693, 7.648, 18.747], [6.458, 2.449, 23.371], [8.212, 5.036, 22.278], [4.71, 6.404, 23.755], [1.45, 10.061, 20.199], [0.775, 1.771, 19.052], [6.347, 5.778, 17.776], [3.115, 9.142, 14.107], [3.097, 7.905, 16.082], [9.974, 6.138, 14.386], [7.934, 0.053, 15.16], [3.184, 1.811, 19.574], [7.8, 5.11, 12.906], [3.416, 2.428, 16.693], [8.343, 5.301, 15.731], [1.604, 10.396, 15.089], [6.515, 4.75, 14.625], [5.154, 1.418, 15.845], [9.886, 2.041, 15.114], [1.462, 1.324, 16.679], [10.028, 9.894, 14.81], [6.752, 8.955, 14.047], [4.701, 10.242, 20.117], [10.219, 8.582, 18.803], [4.76, 5.299, 20.214], [1.304, 5.7, 15.498]]}, "structure_after_r2SCAN": {"cell_angstrom": [10.5, 10.5, 29.0], "elements": "O Si O Si O O O O O O Si O Si O O O O Si O Si O O O Si O O Si O O O O Si Si Si O O Si O Si O O O O O O O Si Si Si O Si O Si Si O Si O O O O Si O Si Si O O O O O O Si O O Hf O O O O O O O Hf O O Hf O O Hf Hf Hf Hf O O O O O Hf O O O O O Hf O Hf Hf Hf O Hf O Hf Hf O O O Hf O Hf Hf O O O O Hf O O O O O O Hf O O Hf O O Hf O O Hf Hf O O O O Dy O Gd O Gd O O O O Dy Gd O Dy Gd Dy O O O O", "tags": "10001100010110110101101110011001111100011100111000100111100001000000010011211212221112221112221121211221212112211211211221221222211222112112221111111111111111111111", "positions_angstrom": [[1.506, 3.531, 9.948], [8.499, 0.38, 6.417], [6.005, 5.307, 8.009], [9.253, 5.872, 6.952], [3.323, 3.35, 11.801], [6.744, 3.64, 10.049], [2.183, 1.842, 8.198], [8.112, 10.235, 7.86], [0.698, 2.908, 6.278], [6.221, 9.043, 9.329], [9.8, 2.844, 7.125], [9.273, 5.164, 10.53], [1.044, 2.104, 9.282], [5.594, 0.103, 7.391], [1.738, 3.043, 14.245], [5.552, 1.882, 11.72], [1.512, 9.627, 7.867], [6.239, 7.992, 10.56], [10.091, 1.973, 8.461], [8.966, 6.683, 9.859], [4.21, 4.049, 9.48], [7.318, 10.379, 5.405], [6.905, 1.04, 9.704], [2.935, 4.198, 10.462], [6.321, 8.77, 11.952], [7.854, 5.862, 6.12], [1.434, 7.113, 6.103], [0.938, 9.504, 12.175], [2.724, 8.263, 9.845], [1.994, 0.681, 5.838], [9.397, 4.352, 7.491], [10.436, 8.151, 11.969], [1.453, 0.538, 11.875], [0.275, 2.692, 13.692], [0.681, 6.88, 12.534], [4.944, 7.024, 10.453], [5.011, 2.874, 6.202], [5.503, 6.865, 5.902], [4.252, 7.87, 5.91], [7.472, 6.976, 10.326], [3.38, 7.853, 12.399], [1.171, 0.911, 10.354], [9.069, 6.907, 8.216], [4.816, 9.271, 5.194], [9.924, 7.871, 10.46], [2.703, 5.75, 10.793], [4.121, 2.137, 12.504], [2.5, 8.381, 8.258], [2.096, 2.129, 6.594], [8.59, 2.023, 6.395], [3.405, 7.223, 10.941], [5.71, 4.23, 5.621], [5.738, 3.947, 8.886], [8.805, 4.219, 11.804], [3.032, 0.803, 12.364], [6.862, 2.198, 10.808], [8.243, 2.652, 11.598], [1.685, 7.072, 7.722], [0.053, 6.23, 5.984], [9.991, 10.393, 6.111], [1.025, 9.971, 6.336], [4.565, 2.532, 13.997], [6.66, 10.376, 8.573], [6.28, 5.552, 6.408], [3.852, 8.416, 7.377], [5.303, 1.534, 5.32], [3.381, 3.003, 6.168], [5.571, 2.79, 7.747], [1.128, 8.597, 5.508], [9.193, 8.432, 13.052], [5.718, 0.02, 5.768], [2.946, 6.941, 5.417], [9.01, 2.942, 17.785], [1.385, 7.112, 16.637], [6.502, 9.118, 21.606], [7.022, 3.083, 15.906], [2.453, 3.734, 18.976], [6.5, 3.871, 21.608], [2.103, 7.445, 18.628], [8.253, 3.545, 23.418], [8.252, 8.796, 23.419], [4.75, 4.985, 21.901], [2.974, -0.04, 17.635], [0.367, 1.385, 12.732], [10.178, 10.397, 18.898], [10.001, 9.119, 21.603], [1.259, 1.103, 23.366], [8.251, 10.234, 21.893], [0.421, 3.676, 18.51], [2.722, 4.172, 15.611], [8.379, 1.534, 16.253], [10.004, 1.144, 21.412], [4.753, 1.103, 23.365], [2.999, 3.872, 21.608], [5.38, 2.232, 18.854], [9.923, 0.287, 16.924], [4.753, 10.233, 21.894], [8.358, 0.089, 19.738], [1.25, 3.543, 23.426], [5.023, 10.097, 14.677], [3.062, 5.595, 17.218], [6.502, 6.395, 21.416], [3.001, 7.649, 22.998], [0.925, 5.343, 19.81], [3.001, 2.396, 22.993], [4.742, 6.738, 16.406], [10.002, 2.398, 22.994], [9.947, 5.65, 17.715], [3.16, 9.092, 18.97], [1.247, 8.796, 23.42], [1.251, 4.983, 21.901], [9.65, 6.837, 19.349], [4.463, 5.125, 15.202], [3.004, 1.149, 21.406], [6.889, 0.596, 17.292], [2.95, 5.633, 19.224], [4.747, 3.543, 23.422], [8.101, 4.671, 17.314], [6.357, 6.554, 19.31], [10.005, 3.868, 21.607], [8.244, 1.106, 23.363], [1.052, 3.593, 16.738], [1.258, 6.355, 23.37], [1.25, 10.235, 21.893], [10.532, 7.962, 15.519], [3.006, 6.399, 21.414], [3.0, 9.123, 21.611], [10.001, 6.395, 21.416], [8.253, 6.355, 23.372], [10.11, 3.941, 12.856], [6.446, 0.709, 19.223], [6.5, 1.145, 21.407], [4.753, 8.792, 23.419], [6.502, 7.647, 22.998], [8.11, 5.22, 19.538], [7.89, 7.759, 19.364], [10.002, 7.651, 22.995], [6.078, 7.189, 15.017], [4.774, 7.641, 18.436], [6.5, 2.398, 22.991], [8.253, 4.985, 21.898], [4.752, 6.352, 23.376], [1.5, 10.001, 19.825], [0.816, 1.693, 18.67], [6.329, 5.697, 17.457], [3.203, 9.17, 14.03], [3.107, 7.9, 15.91], [9.981, 6.181, 14.162], [7.994, 0.176, 14.809], [3.258, 1.792, 19.147], [7.834, 5.07, 12.764], [3.386, 2.477, 16.599], [8.338, 5.379, 15.522], [1.665, 10.442, 14.828], [6.527, 4.839, 14.459], [5.181, 1.468, 15.861], [9.925, 2.124, 14.958], [1.456, 1.375, 16.391], [10.088, 9.9, 14.522], [6.764, 9.01, 13.954], [4.758, 10.196, 19.762], [10.294, 8.463, 18.431], [4.798, 5.24, 19.859], [1.35, 5.691, 15.26]]}, "notes_on_the_results": {"known_limit": "Where our DFT code holds a lanthanide's 4f shell in the core, it uses pslibrary's PAW files with an added f projector. That projector was set by agreement with VASP, so a repeat in VASP isn't wholly independent. "}, "run_times": ["melt and quench of 2 cells with the learned potential PET-MAD, 64 runs (164 atoms): 2,118 to 5,476 s each on 4 vCPUs (AMD EPYC, Intel Xeon).", "r²SCAN relaxation in VASP, 128 runs (164 atoms): 1,031 to 5,583 s each on 16 vCPUs (AMD EPYC, Intel Xeon).", "HSE06 single point in VASP, 4 runs (164 atoms): 1,487 to 2,239 s each on 16 vCPUs (AMD EPYC)."]}